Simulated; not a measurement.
{"formula": "NbS2", "space_group": "P-6m2", "property": "electric field gradients and quadrupole couplings", "method": {"name": "r²SCAN+rVV10", "program": "dft", "known_error": "In our tests on 74 crystals, none a known magnet or with a U, 83 quadrupole couplings lay typically 10% from the measured ones, but small ones can be far off, and in four salts with nearly degenerate d orbitals Fe's Mössbauer splittings were mostly 1.6 to 3 times too large."}, "notes": ["The gradients are for atoms at rest. Vzz is the tensor's principal value of largest size. A coupling is the size of eQVzz/h, for the isotope's tabulated quadrupole moment Q (Stone, IAEA, INDC(NDS)-0833, 2021). A site's number counts its element's sites in the structure's order.", "The gradients are those of the magnetic state, whose order, uneven filling of the orbitals or slight distortion can give a site a gradient or an asymmetry that the structure's symmetry forbids. Where it makes a site's atoms differ, the largest is given. An NQR line leaves out the hyperfine field of that order, which would split it.", "The remaining notes are on the crystal's structure and ground state.", "r²SCAN+rVV10 can give a metal moments that are too large, or that the real one lacks, and can choose the wrong order."], "caution": "Some of these results are doubtful; see the notes after them.", "structure": {"cell": {"a": 3.344, "c": 24.343}, "sites": [["Nb", "1a", 0, 0, 0], ["Nb", "1d", "1/3", "2/3", 0.5], ["Nb", "2g", 0, 0, 0.2484], ["S", "2g", 0, 0, 0.4359], ["S", "2h", "1/3", "2/3", 0.064], ["S", "2i", "2/3", "1/3", 0.1845], ["S", "2i", "2/3", "1/3", 0.3126]], "relaxed_in": "r²SCAN+rVV10", "starting_structure": "a guess, made by putting other elements into another crystal's structure, and relaxing or resizing it with learned potentials"}, "values": {"sites": {"Nb1": {"Vzz_1e21_V_per_m2": -7.65, "asymmetry": 0.0, "Vzz_axis": "along c", "isotope": "93Nb", "quadrupole_coupling_size_MHz": 59.2, "highest_NQR_line_MHz": 9.87}, "Nb2": {"Vzz_1e21_V_per_m2": -7.85, "asymmetry": 0.0, "Vzz_axis": "along c", "isotope": "93Nb", "quadrupole_coupling_size_MHz": 60.7, "highest_NQR_line_MHz": 10.1}, "Nb3": {"Vzz_1e21_V_per_m2": -7.71, "asymmetry": 0.0, "Vzz_axis": "along c", "isotope": "93Nb", "quadrupole_coupling_size_MHz": 59.7, "highest_NQR_line_MHz": 9.94}, "S1": {"Vzz_1e21_V_per_m2": -3.5, "asymmetry": 0.0, "isotope": "33S", "quadrupole_coupling_size_MHz": 5.87, "highest_NQR_line_MHz": 2.94}, "S2": {"Vzz_1e21_V_per_m2": -3.25, "asymmetry": 0.0, "isotope": "33S", "quadrupole_coupling_size_MHz": 5.46, "highest_NQR_line_MHz": 2.73}, "S3": {"Vzz_1e21_V_per_m2": -3.09, "asymmetry": 0.0, "isotope": "33S", "quadrupole_coupling_size_MHz": 5.19, "highest_NQR_line_MHz": 2.6}, "S4": {"Vzz_1e21_V_per_m2": -3.39, "asymmetry": 0.0, "isotope": "33S", "quadrupole_coupling_size_MHz": 5.68, "highest_NQR_line_MHz": 2.84}}}, "ground_state": {"method": "r²SCAN+rVV10", "program": "dft", "energy_above_hull_meV_per_atom": 0, "magnetic_order": "ferromagnetic", "kind_of_order_is_decided_in_this_method": false}, "notes_on_the_results": {"notes": ["By Löwdin's projections, Nb1's d orbitals hold 3.99 electrons, and dxy + dx²−y² − (dxz + dyz)/2 − dz² is +0.03, with z along the axis of Vzz; Nb2's d orbitals hold 3.98 electrons, and dxy + dx²−y² − (dxz + dyz)/2 − dz² is +0.02, with z along the axis of Vzz; Nb3's d orbitals hold 3.99 electrons, and dxy + dx²−y² − (dxz + dyz)/2 − dz² is +0.02, with z along the axis of Vzz. These counts move charge from anions to cations, so they compare only between sites with like neighbours, and to about 0.03 electron. A positive imbalance makes Vzz more positive, but uneven p orbitals, which aren't counted, often outweigh it.", "At S1, S2, S3 and S4, a coarser mesh of k-points may change the gradient by up to a quarter, or by 0.04 × 10²¹ V/m² where it is small.", "The remaining notes are on the crystal's structure and ground state.", "The magnetic order is undecided, since the lowest states are too close to rank with confidence."]}, "run_times": {"this_property": ["r²SCAN+rVV10 single point with electric field gradients, 2 runs (12 atoms, spin-polarised): 30 s (450 k-points) and 62 s (1,083 k-points) on 16 vCPUs.", "r²SCAN+rVV10 single point (12 atoms, 450 k-points, spin-polarised): 66 s on 16 vCPUs (Intel Xeon).", "Together these used 42 vCPU-minutes."]}}